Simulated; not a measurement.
{"material": "amorphous SiO₂/largely crystalline HfO₂ with an oxide layer of 75% Dy and 25% La", "family": "dipole layers between amorphous silica and largely crystalline hafnia", "design": {"dopant": "La", "codopant": "Dy", "share": 75}, "added_cations_1e14_per_cm2": {"Dy": 5.44, "La": 1.81}, "method": "Learned potentials made this structure. NEP89 quenched the two films, and PET-MAD relaxed them, and then, with every mass set to 25 u, melted the middle of the stack at 5000 K, held it at 3200 K for 4.5 ps, cooled it to 1400 K in 9 ps and then to 100 K, and relaxed it. r²SCAN in our DFT code at 500 eV (PAW, Γ point, dipole correction) then relaxed it for up to 12 steps, towards 0.12 eV/Å. Atoms tagged 0 stayed where the potentials put them, and those tagged 2 moved as one body. The undoped stacks' and crystalline oxides' values were calculated beforehand in our DFT code, with the same PAW files. A threshold shift is the vacuum step of a blank, which is the same stack with a layer of HfO₂, less this stack's. The learned potential is poor for open 4f shells, so it melted Y in place of Dy, and only the DFT relaxation tells the two apart. There Dy is trivalent, with its 4f electrons held in the core, so their levels are left out of the gap.", "check_against_measurements": "This method missed its check: for six elements, differences between mean shifts were 0.32 V off, where 0.25 was allowed and predicting no change gives 0.44. That supports a large change's direction, and not its size. The other quantities are unchecked. Measured with Dy alone, in other stacks: about −0.25 V from a 1 nm cap, of which an unknown share reached the interface (Van Elshocht et al., Journal of Vacuum Science and Technology B 27, 209, 2009).", "limits": "There is no silicon channel, gate metal or fixed charge, and the layer was put at the interface by hand. The potentials have no explicit long-range electrostatics. PET-MAD's energies favour large dipoles more than r²SCAN's do, so it probably exaggerates differences between layers. The slab's free faces can set its gap. The melt's height is fixed by an assumed volume for each oxide, which the added thickness mostly repeats.", "note": "This is one small glass. Its step scatters from glass to glass by 0.6 to 1.2 V, depending on the layer, so only the mean of many is a prediction. A state's shares are as our DFT code divides it among the atoms, and another division would give other shares.", "caution": "Some of these results are doubtful; see the notes after them.", "zero_of_the_shifts": "The blank only adds HfO₂ to HfO₂, which should shift nothing, yet its vacuum step lies 0.26 ± 0.05 V from that of the stack with no layer, for an unknown cause. So the zero of these shifts is unsure by about that much, and those from the blank were mostly more negative than the measured ones.", "threshold_shift_of_all_cells_V": {"mean": -0.403, "standard_error": 0.076, "cells": 128, "mean_from_the_stack_with_no_layer": -0.138}, "r2SCAN": {"vacuum_step_hafnia_less_silica_eV": -0.891, "slab_gap_eV": 4.354, "highest_filled_state_shares": {"O": 0.95, "Si": 0.0, "Hf": 0.04, "Dy": 0.0, "La": 0.0}, "lowest_empty_state_shares": {"O": 0.57, "Si": 0.04, "Hf": 0.07, "Dy": 0.15, "La": 0.17}, "threshold_shift_V": 0.157, "largest_force_left_eV_per_angstrom": 0.058, "dopants": {"Dy": {"effective_coordination_number": 5.12, "oxygen_bond_angstrom": 2.248, "share_of_its_oxygens_on_Si": 0.38, "share_of_its_oxygens_on_Hf": 0.54}, "La": {"effective_coordination_number": 4.66, "oxygen_bond_angstrom": 2.384, "share_of_its_oxygens_on_Si": 0.5, "share_of_its_oxygens_on_Hf": 0.3}}, "Si_O_Si_bridges": 43, "oxygens_on_one_Si": 10, "O_O_bonds": 0}, "structure_from_the_learned_potentials": {"cell_angstrom": [10.5, 10.5, 30.0], "elements": "O O Si O O O O O O O Si O O O Si Si O O Si Si O O Si Si O O Si O Si Si O Si Si Si Si Si O Si Si O Si O Si O O O O O Si O O O O O O Si O O O O O O O Si O O Si O O O O O O Hf Hf Hf O O O Hf O O O O O Hf O O O Hf Hf Hf O O O Hf O O O O O Hf O O O O O O O Hf O O O O Hf O Hf O O Hf Hf O O O Hf O O O O O Hf O Hf Hf Hf Hf O Hf O O O Hf O Hf O Dy O O O O La O Dy Dy Dy O Dy O La O O O Dy O", "tags": "10100010110100101111011010000011100011111111101011110000100000100001011122112221211122111112122221211212212122121111121221112222222111121112222111111111111111111111", "positions_angstrom": [[8.508, 8.525, 10.427], [10.096, 2.97, 6.41], [0.882, 9.794, 11.639], [10.276, 7.886, 8.533], [8.275, 9.634, 7.89], [0.673, 5.413, 7.652], [8.449, 4.72, 10.772], [6.567, 9.819, 5.745], [1.033, 6.391, 10.097], [1.925, 0.197, 12.543], [7.968, 6.648, 6.759], [9.895, 10.267, 12.085], [10.433, 0.871, 7.954], [6.603, 4.826, 8.751], [3.326, 10.348, 13.288], [10.237, 1.318, 6.4], [0.633, 2.734, 15.707], [1.335, 3.497, 13.408], [7.116, 8.138, 11.205], [1.011, 6.671, 11.688], [8.426, 7.992, 5.903], [9.752, 1.847, 13.59], [9.02, 1.139, 12.308], [3.906, 7.888, 8.309], [4.193, 9.258, 12.338], [9.047, 0.356, 5.775], [1.273, 0.52, 8.786], [5.052, 3.951, 6.929], [8.095, 9.594, 6.277], [8.754, 8.41, 8.842], [9.136, 2.132, 11.007], [4.564, 9.597, 10.784], [3.347, 2.04, 10.161], [2.573, 0.771, 6.246], [4.541, 2.48, 7.38], [5.128, 10.182, 6.41], [4.087, 0.658, 10.662], [1.821, 4.021, 11.958], [7.95, 4.067, 15.362], [1.311, 8.27, 11.969], [6.874, 5.031, 10.393], [4.406, 1.04, 13.503], [0.036, 3.082, 14.265], [3.088, 3.104, 11.386], [2.199, 5.594, 12.142], [2.347, 10.496, 7.681], [7.203, 8.308, 12.81], [4.578, 6.407, 8.16], [9.558, 3.599, 10.418], [0.539, 3.876, 10.995], [6.045, 4.002, 11.319], [7.462, 0.899, 12.621], [7.896, 7.128, 8.328], [5.435, 1.147, 7.092], [3.135, 2.264, 6.584], [9.962, 4.317, 7.372], [6.132, 9.314, 10.615], [4.354, 2.448, 8.987], [2.32, 7.533, 8.07], [6.473, 6.124, 6.402], [8.878, 5.3, 6.649], [1.109, 0.936, 5.565], [3.846, 8.588, 9.769], [0.96, 6.769, 8.545], [9.624, 3.639, 8.819], [4.681, 8.892, 7.295], [5.628, 5.337, 7.552], [1.888, 1.829, 9.509], [3.78, 10.468, 5.486], [6.646, 6.616, 10.837], [7.315, 5.537, 15.382], [1.021, 10.012, 10.03], [5.846, 5.631, 22.503], [7.101, 2.129, 24.085], [0.903, 5.557, 20.362], [6.065, 2.045, 20.365], [8.57, 5.633, 22.69], [5.847, 2.13, 22.503], [5.809, 0.38, 24.46], [3.466, 7.347, 19.146], [5.808, 7.386, 24.459], [2.353, 5.556, 18.787], [9.956, 3.854, 20.828], [7.39, 5.626, 18.566], [0.554, 3.882, 24.451], [9.686, 7.381, 22.978], [2.198, 2.388, 18.611], [2.193, 8.926, 18.719], [10.03, 5.47, 18.833], [8.805, 0.397, 19.238], [0.758, 1.601, 17.251], [7.104, 9.128, 24.085], [10.059, 9.186, 18.946], [3.322, 2.132, 22.699], [5.85, 9.126, 22.501], [9.684, 3.881, 22.977], [0.555, 0.381, 24.452], [10.109, 2.256, 18.883], [8.571, 9.13, 22.691], [4.737, 3.798, 20.632], [7.206, 7.424, 20.544], [4.434, 7.384, 22.989], [7.531, 9.301, 18.582], [8.251, 7.379, 24.508], [2.996, 3.881, 24.511], [4.704, 7.428, 20.859], [5.808, 3.884, 24.46], [1.968, 0.413, 20.367], [8.249, 3.881, 24.503], [1.846, 9.13, 24.085], [4.872, 5.816, 18.919], [0.554, 7.381, 24.452], [4.708, 9.182, 18.881], [9.853, 8.209, 15.701], [8.646, 3.94, 18.984], [4.679, 0.406, 20.83], [0.941, 2.274, 20.464], [0.597, 5.625, 22.495], [4.815, 1.807, 18.678], [1.848, 5.629, 24.083], [7.103, 5.631, 24.084], [10.025, 7.344, 20.864], [7.253, 0.342, 20.643], [2.067, 3.89, 20.667], [9.685, 0.382, 22.979], [3.319, 9.134, 22.699], [2.995, 0.382, 24.514], [3.32, 5.633, 22.697], [0.594, 2.129, 22.497], [8.251, 0.38, 24.506], [4.435, 0.382, 22.99], [9.988, 0.438, 20.868], [6.086, 9.156, 20.362], [0.89, 9.056, 20.405], [3.395, 0.281, 18.96], [4.436, 3.884, 22.988], [6.609, 0.347, 15.734], [3.617, 3.954, 18.88], [4.786, 3.995, 17.136], [0.596, 9.126, 22.497], [8.567, 2.13, 22.69], [1.848, 2.131, 24.083], [2.994, 7.381, 24.512], [6.191, 5.667, 20.403], [3.692, 7.305, 16.997], [5.658, 6.142, 16.84], [2.003, 7.316, 20.617], [7.264, 3.885, 20.482], [3.322, 9.482, 14.651], [9.362, 4.234, 14.502], [8.762, 6.971, 14.124], [7.463, 2.013, 18.767], [5.793, 9.451, 14.288], [6.205, 2.21, 16.858], [8.806, 7.345, 19.09], [6.827, 3.084, 14.708], [5.963, 2.442, 12.797], [9.57, 0.525, 17.166], [1.914, 8.615, 16.329], [8.183, 3.516, 16.871], [2.285, 0.324, 17.08], [6.657, 8.042, 15.645], [8.171, 9.483, 16.464], [10.184, 6.372, 12.502]]}, "structure_after_r2SCAN": {"cell_angstrom": [10.5, 10.5, 30.0], "elements": "O O Si O O O O O O O Si O O O Si Si O O Si Si O O Si Si O O Si O Si Si O Si Si Si Si Si O Si Si O Si O Si O O O O O Si O O O O O O Si O O O O O O O Si O O Si O O O O O O Hf Hf Hf O O O Hf O O O O O Hf O O O Hf Hf Hf O O O Hf O O O O O Hf O O O O O O O Hf O O O O Hf O Hf O O Hf Hf O O O Hf O O O O O Hf O Hf Hf Hf Hf O Hf O O O Hf O Hf O Dy O O O O La O Dy Dy Dy O Dy O La O O O Dy O", "tags": "10100010110100101111011010000011100011111111101011110000100000100001011122112221211122111112122221211212212122121111121221112222222111121112222111111111111111111111", "positions_angstrom": [[8.516, 8.509, 10.426], [10.096, 2.97, 6.41], [0.93, 9.768, 11.615], [10.276, 7.886, 8.533], [8.275, 9.634, 7.89], [0.673, 5.413, 7.652], [8.467, 4.703, 10.774], [6.567, 9.819, 5.745], [1.046, 6.376, 10.086], [1.973, 0.171, 12.52], [7.968, 6.648, 6.759], [9.941, 10.227, 12.05], [10.433, 0.871, 7.954], [6.603, 4.826, 8.751], [3.368, 10.305, 13.272], [10.237, 1.318, 6.4], [0.768, 2.644, 15.642], [1.436, 3.498, 13.379], [7.124, 8.119, 11.204], [1.071, 6.66, 11.672], [8.426, 7.992, 5.903], [9.868, 1.796, 13.53], [9.098, 1.119, 12.255], [3.906, 7.888, 8.309], [4.225, 9.221, 12.312], [9.047, 0.356, 5.775], [1.273, 0.52, 8.786], [5.052, 3.951, 6.929], [8.095, 9.594, 6.277], [8.754, 8.41, 8.842], [9.238, 2.111, 10.962], [4.587, 9.58, 10.77], [3.361, 2.02, 10.156], [2.573, 0.771, 6.246], [4.541, 2.48, 7.38], [5.128, 10.182, 6.41], [4.111, 0.64, 10.645], [1.878, 4.029, 11.922], [8.064, 3.937, 15.289], [1.379, 8.252, 11.935], [6.886, 5.009, 10.395], [4.439, 0.99, 13.509], [0.152, 3.021, 14.217], [3.128, 3.1, 11.36], [2.279, 5.599, 12.103], [2.347, 10.496, 7.681], [7.197, 8.283, 12.812], [4.578, 6.407, 8.16], [9.596, 3.602, 10.416], [0.576, 3.902, 10.984], [6.067, 3.975, 11.317], [7.54, 0.904, 12.539], [7.896, 7.128, 8.328], [5.435, 1.147, 7.092], [3.135, 2.264, 6.584], [9.962, 4.317, 7.372], [6.15, 9.288, 10.587], [4.354, 2.448, 8.987], [2.32, 7.533, 8.07], [6.473, 6.124, 6.402], [8.878, 5.3, 6.649], [1.109, 0.936, 5.565], [3.851, 8.577, 9.767], [0.96, 6.769, 8.545], [9.624, 3.639, 8.819], [4.681, 8.892, 7.295], [5.628, 5.337, 7.552], [1.894, 1.819, 9.518], [3.78, 10.468, 5.486], [6.66, 6.594, 10.837], [7.384, 5.384, 15.306], [1.052, 9.988, 10.008], [6.075, 5.496, 22.399], [7.33, 1.994, 23.981], [1.097, 5.432, 20.258], [6.258, 1.91, 20.27], [8.798, 5.498, 22.586], [6.076, 1.995, 22.399], [6.038, 0.246, 24.356], [3.652, 7.215, 19.07], [6.036, 7.251, 24.355], [2.526, 5.428, 18.7], [10.17, 3.723, 20.718], [7.565, 5.479, 18.465], [0.783, 3.747, 24.347], [9.914, 7.247, 22.874], [2.356, 2.282, 18.51], [2.38, 8.795, 18.656], [10.217, 5.328, 18.722], [9.0, 0.272, 19.151], [0.921, 1.482, 17.157], [7.332, 8.993, 23.981], [10.256, 9.065, 18.826], [3.55, 1.998, 22.595], [6.078, 8.992, 22.397], [9.912, 3.747, 22.873], [0.784, 0.246, 24.348], [10.273, 2.095, 18.797], [8.8, 8.996, 22.587], [4.948, 3.669, 20.541], [7.421, 7.291, 20.416], [4.662, 7.25, 22.885], [7.711, 9.179, 18.496], [8.479, 7.245, 24.404], [3.224, 3.747, 24.407], [4.925, 7.298, 20.756], [6.036, 3.749, 24.356], [2.174, 0.29, 20.268], [8.477, 3.747, 24.399], [2.075, 8.996, 23.981], [5.042, 5.674, 18.838], [0.782, 7.247, 24.348], [4.896, 9.048, 18.784], [9.909, 8.032, 15.706], [8.831, 3.807, 18.886], [4.893, 0.269, 20.723], [1.145, 2.154, 20.362], [0.826, 5.491, 22.391], [4.972, 1.701, 18.597], [2.076, 5.494, 23.979], [7.331, 5.497, 23.98], [10.225, 7.211, 20.733], [7.465, 0.209, 20.552], [2.278, 3.763, 20.58], [9.913, 0.248, 22.875], [3.548, 8.999, 22.595], [3.224, 0.247, 24.41], [3.548, 5.498, 22.593], [0.823, 1.995, 22.393], [8.479, 0.245, 24.402], [4.664, 0.248, 22.886], [10.2, 0.292, 20.764], [6.292, 9.02, 20.258], [1.072, 8.925, 20.304], [3.58, 0.145, 18.863], [4.664, 3.749, 22.884], [6.644, 0.207, 15.692], [3.793, 3.82, 18.804], [4.929, 3.87, 17.036], [0.825, 8.992, 22.393], [8.796, 1.996, 22.587], [2.077, 1.996, 23.979], [3.222, 7.247, 24.408], [6.395, 5.534, 20.298], [3.82, 7.176, 16.914], [5.769, 5.996, 16.761], [2.207, 7.185, 20.539], [7.474, 3.75, 20.391], [3.343, 9.388, 14.606], [9.474, 4.162, 14.449], [8.771, 6.871, 14.092], [7.632, 1.872, 18.667], [5.756, 9.276, 14.357], [6.345, 2.097, 16.789], [8.999, 7.211, 18.945], [6.958, 2.939, 14.642], [6.001, 2.365, 12.768], [9.75, 0.392, 17.042], [1.956, 8.454, 16.31], [8.332, 3.381, 16.784], [2.424, 0.189, 17.01], [6.764, 7.902, 15.634], [8.27, 9.4, 16.397], [10.267, 6.344, 12.51]]}, "notes_on_the_results": {"known_limit": "Where our DFT code holds a lanthanide's 4f shell in the core, it uses pslibrary's PAW files with an added f projector. That projector was set by agreement with VASP, so a repeat in VASP isn't wholly independent. "}, "run_times": ["melt and quench of 2 cells with the learned potential PET-MAD, 64 runs (164 atoms): 2,496 to 7,906 s each on 4 vCPUs (AMD EPYC, Intel Xeon).", "r²SCAN relaxation in our DFT code, 128 runs (164 atoms): 144 to 1,318 s each on 16 vCPUs (AMD EPYC, Intel Xeon).", "HSE06 single point in our DFT code, 4 runs (164 atoms): 440 to 667 s each on 16 vCPUs (AMD EPYC)."]}